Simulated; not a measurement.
{"formula": "Ga2AlN3", "space_group": "Imm2", "property": "surface energy and band edges", "of": {"face": "(0 1 1)", "terminations": ["N, with Ga at 0.29 Å beneath it as cut", "Ga, with N at 0.39 Å beneath it as cut"]}, "method": {"name": "r²SCAN on a slab", "program": "dft"}, "notes": ["The cut breaks 18.2 Ga–N (1.95 Å) bonds per nm², for the two new faces together.", "The slab's two sides differ, so its energy and stress are their means, and any pair of numbers is in the order of the terminations.", "The slab is bare and stoichiometric. A learned potential (PET-OMat) chose its cut.", "The remaining notes are on the crystal's structure and ground state.", "The gap in r²SCAN is typically 20 to 30% too narrow, by our tests."], "caution": "Some of these results are doubtful; see the notes after them.", "structure": {"cell": {"a": 3.151, "b": 9.453, "c": 4.451}, "sites": [["Ga", "4d", 0, 0.3341, 0], ["Al", "2a", 0, 0, 0.0011], ["N", "2b", 0, 0.5, 0.7377], ["N", "4d", 0, 0.1627, 0.7565]], "relaxed_in": "r²SCAN", "starting_structure": "a calculated one from the Alexandria database", "slab": {"atoms": 72, "thickness_A": 24.2, "surface_cell": {"a": 5.46, "b": 6.3, "gamma": 106.8}}}, "values": {"mean_surface_energy_J_per_m2": null, "ionisation_energy_eV": null, "electron_affinity_eV": null}, "ground_state": {"method": "r²SCAN", "program": "dft", "energy_above_hull_meV_per_atom": 13, "magnetic_order": "none"}, "notes_on_the_results": {"notes": ["As cut, the slab has an electric field inside, from a polar cut or from charge that passes between its sides, and it wasn't relaxed. Another termination of this face needn't have one. Such a field tilts a slab's levels, and makes its energy depend on its thickness. So its figures are unreliable, and none is given as a value."], "on_the_method": {"known_error": "None applies, since it gives no value."}}, "run_times": {"this_property": ["The learned potential PET-OMat, first guess at the structure, which DFT may not use (6 atoms): 18 s on 4 vCPUs (Intel Xeon).", "The learned potential PET-OMat, screening and relaxations of candidate slabs, 4 runs (at most 128 atoms): from 28 s (1 face) to 5.0 min (14 faces) on 16 vCPUs, summing to 7.2 min.", "r²SCAN relaxation in a fixed cell, 2 runs (cell with vacuum, 5 steps): 17 s (18 atoms, 24 k-points) and 1.9 min (42 atoms, 8 k-points) on 4 vCPUs (Intel Xeon).", "r²SCAN single point, 5 runs: from 5 s (6 atoms, 192 k-points) to 1.7 min (42 atoms, 15 k-points, cell with vacuum) on 4 vCPUs (Intel Xeon), summing to 2.6 min.", "r²SCAN relaxation in a fixed cell, 4 runs (cell with vacuum): from 13 s (30 atoms, 24 k-points, 4 steps) to 27 s (66 atoms, 9 k-points, 4 steps) on 16 vCPUs (AMD EPYC), summing to 72 s.", "r²SCAN single point, 5 runs: from 10 s (18 atoms, 12 k-points, cell with vacuum) to 30 s (30 atoms, 35 k-points, cell with vacuum) on 4 vCPUs (AMD EPYC), summing to 1.7 min.", "r²SCAN single point, 7 runs: from 16 s (42 atoms, 12 k-points, cell with vacuum) to 2.1 min (72 atoms, 90 k-points, cell with vacuum) on 16 vCPUs (AMD EPYC), summing to 4.7 min.", "r²SCAN single point with band energies, 3 runs (cell with vacuum): from 27 s (30 atoms, 35 k-points, bands at 44 k-points) to 65 s (66 atoms, 12 k-points, bands at 29 k-points) on 16 vCPUs (AMD EPYC), summing to 2.4 min.", "r²SCAN single point with band energies (6 atoms, 135 k-points, bands at 1 k-point): 5 s on 4 vCPUs (AMD EPYC).", "HSE06 single point (6 atoms, 135 k-points): 6 s on 16 vCPUs (AMD EPYC 9R45).", "HSE06 single point, 3 runs (cell with vacuum): from 17 s (18 atoms, 12 k-points) to 58 s (42 atoms, 6 k-points) on 16 vCPUs (AMD EPYC), summing to 2.1 min.", "Together these used 5.2 vCPU-hours.", "These runs were for 4 cuts of its faces together."]}}